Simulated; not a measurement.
{"formula": "LaRu3B2", "space_group": "P6/mmm", "property": "orbital make-up of the electronic states", "method": {"name": "r²SCAN, with Löwdin's projections of the states", "program": "our DFT code", "known_error": "In our tests on 61 crystals, our DFT code and VASP agreed within 0.05 eV on a centre and 1 point on a share nine times in ten, but another choice of orbitals often changes a share by 10 to 60% of itself, and typically moves a centre by 0.1 eV, or by 0.3 for an early metal's d and 0.7 for a metal's p."}, "notes": ["Our DFT code projects the states on free atoms' orbitals, made orthogonal by Löwdin's method, and our own script averages over energy, so counts and shares are approximate.", "A shell's centre is the mean energy of the middle 80% of its filled states, over all its element's atoms, and its marks are the means around their 10% and 90% points. Its count includes its share of the bonds, so a formally empty shell has one too.", "Energies are from the Fermi level, and states are counted down to −12 eV, or −17 for La 5d and B 2p. A shell may have gaps between its marks, so its centre is a mean and needn't be a level. Weight in a distant band can pull a mark far out, and the centre too.", "Densities of states are of both spins, and are converged to about 5%, except beside narrow peaks and in dips. Those at the Fermi level are averaged over about 0.1 eV, so beside a steep edge they take in its tail.", "The rest of the states lies in shells that aren't named, such as most elements' outer s, or in no orbital, as between the atoms. Most metals' empty p shells aren't projected on, so their neighbours' counts and shares take in part of that weight.", "The d shell of La is wide enough to take in part of the neighbours' states, so its weight in the filled states and at the Fermi level can be too high.", "The f shell of La is empty in the free atom, so its count is mixed in from other states, and its weight in the filled states and at the Fermi level depends much on the projection."], "structure": {"cell": {"a": 5.582, "c": 3.018}, "sites": [["La", "1a", 0, 0, 0], ["Ru", "3g", 0.5, 0, 0.5], ["B", "2c", "1/3", "2/3", 0]], "relaxed_in": "r²SCAN", "starting_structure": "a measured one from the Crystallography Open Database"}, "values": {"filled_shells": {"La 5d": {"electrons_per_atom": 2.1, "centre_eV": -2.61, "lower_mark_eV": -7.1, "upper_mark_eV": -0.7}, "La 4f": {"electrons_per_atom": 0.3, "centre_eV": -1.49, "lower_mark_eV": -4.0, "upper_mark_eV": -0.3}, "Ru 4d": {"electrons_per_atom": 7.2, "centre_eV": -2.39, "lower_mark_eV": -5.4, "upper_mark_eV": -0.5}, "B 2p": {"electrons_per_atom": 2.3, "centre_eV": -3.64, "lower_mark_eV": -5.9, "upper_mark_eV": -1.2}}, "states_at_the_fermi_level_per_eV_per_atom": 0.62, "mean_states_per_eV_per_atom_in_ranges_from_the_fermi_level": {"−1.5 to 0 eV": 1.1, "−0.3 to 0 eV": 0.81, "0 to 0.3 eV": 0.63, "0 to 1.5 eV": 0.37}, "shares_at_the_fermi_level_percent": {"Ru 4d": 80, "B 2p": 9, "La 5d": 5, "La 4f": 2, "the rest": 4}, "states_at_the_fermi_level_per_eV_per_atom_of_its_element": {"La 5d": 0.2, "La 4f": 0.091, "Ru 4d": 0.98, "B 2p": 0.16}}, "ground_state": {"method": "r²SCAN", "program": "our DFT code", "energy_above_hull_meV_per_atom": 50, "magnetic_order": "none"}, "notes_on_the_results": {"notes": ["Within 1.5 eV of the Fermi level the density of states, per eV and atom and averaged over about 0.1 eV, is highest (1.52) at −0.80 eV. It stays above half of that from −1.68 to −0.12 eV. Within 1.5 eV of the Fermi level it is lowest (0.24) at +0.50 eV."]}, "run_times": {"this_property": ["Our DFT code, r²SCAN single point with density of states (6 atoms, 768 k-points, 4,312-point k-mesh for the density of states): 35 s on 4 vCPUs (Intel Xeon)."]}}